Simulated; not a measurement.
{"formula": "FePdCl5", "space_group": "C2/c", "property": "magnetic ground state among collinear orders", "method": {"name": "r²SCAN+U+rVV10 (U = 2.5 eV on Fe)", "program": "dft", "known_error": "On oxides and halides with a U in our tests, it told rightly whether a magnet has a net moment or is an antiferromagnet in 158 of 184, missed measured ordered moments by 0.3 μB on average, and gave an order to 10 of 11 that really have none. Its competing phases and elements may have used any of our builds. Put on one zero, their energies agreed within 0.13 meV per atom in nine of ten, but about one magnetic run in fifty ended in another state."}, "notes": ["The moments are spins alone, and a site's is that within a sphere whose radius is about 0.4 of its atom's shortest bond.", "A label such as Cl2 counts that element's sites, in the structure's order.", "In our tests on five chlorides and bromides, the gap in r²SCAN with a U was up to 1.5 eV too narrow."], "caution": "Some of these results are doubtful; see the notes after them.", "values": {"magnetic_order": "antiferromagnetic", "kind_of_order_is_decided_in_this_method": true, "net_moment_μB_per_formula_unit": 0.0, "site_moments_μB": {"Fe": [3.83, -3.83], "Cl2": [0.18, -0.18], "Cl3": [0.09, -0.09]}, "list_of_orders": [{"order": "the ground state's order (spins opposed in all of the Fe–Fe pairs at 4.78 Å and none at 5.58 Å)", "energy_meV_per_magnetic_atom": -5.6}, {"order": "spins opposed in all of the Fe–Fe pairs at 4.78 Å and half at 5.58 Å", "energy_meV_per_magnetic_atom": -5.5}, {"order": "spins opposed in half of the Fe–Fe pairs at 4.78 Å and half at 5.58 Å", "energy_meV_per_magnetic_atom": -4.2}, {"order": "spins opposed in half of the Fe–Fe pairs at 4.78 Å and none at 5.58 Å", "energy_meV_per_magnetic_atom": -3.3}, {"order": "parallel spins", "energy_meV_per_magnetic_atom": 0}]}, "structure": {"cell": {"a": 8.591, "b": 11.45, "c": 8.282, "beta": 116.08}, "sites": [["Fe", "4e", 0, 0.3959, 0.25], ["Pd", "4a", 0, 0, 0], ["Cl", "4e", 0, 0.9076, 0.25], ["Cl", "8f", 0.0114, 0.2871, 0.4667], ["Cl", "8f", 0.2081, 0.461, 0.8398]], "relaxed_in": "r²SCAN+U+rVV10 (U = 2.5 eV on Fe)", "starting_structure": "a calculated one from the Alexandria database"}, "ground_state": {"method": "r²SCAN+U+rVV10", "program": "dft", "energy_above_hull_meV_per_atom": 107}, "notes_on_the_results": {"notes": ["By their coarse meshes of k-points, the list's energies can be several meV off.", "Spins are opposed in all of the Fe–Fe pairs at 4.78 Å and in none at 5.58 Å. The spins form alternating (1 0 −1) layers, 3.6 Å apart.", "This is the lowest state found from 16 collinear starts. The list's distances and energies, per Fe, are from rougher runs with fewer k-points, on the structure relaxed from parallel spins. With the two compared states relaxed and with the full k-points, this state lies 5.6 meV per Fe below parallel spins. The list leaves out further states, from −3.2 up."]}}